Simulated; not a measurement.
{"formula": "Mg2NiH4", "space_group": "C2/c", "property": "Seebeck coefficient against doping and temperature", "of": {"carriers": "holes"}, "method": {"name": "Boltzmann equation at a constant relaxation time, on HSE06's bands with spin–orbit coupling, as our own script fitted them to its levels and r²SCAN's", "program": "The DFT code and BoltzTraP2 26.3.1", "known_error": "In our only tests with gaps over 1 eV in r²SCAN, on three oxides and TiCoSb, whose gaps reach 2.2 eV, it fell short of all 14 measured coefficients, typically by a third."}, "notes": ["BoltzTraP2 interpolated the bands from 567 k-points that symmetry leaves distinct, and misses further points near the edges by about 3 meV.", "Each mass is that of one parabolic band with as many holes and the same conductivity or Seebeck coefficient.", "The values without an axis are for grains of all orientations side by side. In so low a symmetry the axes are the conductivity's principal ones, which are found anew at each doping and temperature.", "While one sign of carrier conducts, the coefficient depends on how the relaxation time changes with energy, and not on its length. The second set of values has scattering in proportion to the density of states, which in doped crystals missed measurements by more, nearly always falling short, and sometimes had the wrong sign.", "Doping only moves the Fermi level in the static crystal's bands, which is crude at 10²¹ per cm³. Phonon drag and polarons are left out, and whether the crystal can be so doped or so heated isn't calculated.", "The remaining notes are on the crystal's structure and ground state.", "The gap in r²SCAN is typically 20 to 30% too narrow, by our tests."], "caution": "Some of these results are doubtful; see the notes after them.", "structure": {"cell": {"a": 14.259, "b": 6.349, "c": 6.426, "beta": 113.52}, "sites": [["Mg", "4e", 0, 0.025, 0.25], ["Mg", "4e", 0, 0.5275, 0.25], ["Mg", "8f", 0.236, 0.0129, 0.9207], ["Ni", "8f", 0.1202, 0.2301, 0.0822], ["H", "8f", 0.0116, 0.2921, 0.0554], ["H", "8f", 0.1235, 0.0106, 0.5771], ["H", "8f", 0.1385, 0.3146, 0.8776], ["H", "8f", 0.2093, 0.3059, 0.3025]], "relaxed_in": "r²SCAN", "starting_structure": "a calculated one from the Materials Project"}, "values": {"net_doping_per_cm3": [1e+18, 1e+19, 1e+20, 1e+21], "seebeck_coefficient_microvolt_per_K": {"300 K": [660, 462, 268, 111], "600 K": [755, 557, 360, 175], "900 K": [800, 602, 404, 210]}, "seebeck_coefficient_with_scattering_by_density_of_states_microvolt_per_K": {"300 K": [596, 399, 208, 61], "600 K": [699, 501, 305, 133], "900 K": [757, 559, 362, 177]}, "seebeck_coefficient_by_axis_microvolt_per_K": {"best conducting": {"300 K": [658, 460, 267, 116], "600 K": [760, 562, 365, 179], "900 K": [803, 605, 407, 212]}, "second": {"300 K": [660, 462, 269, 112], "600 K": [754, 555, 358, 171], "900 K": [796, 597, 399, 205]}, "third": {"300 K": [661, 463, 268, 100], "600 K": [752, 553, 356, 172], "900 K": [800, 602, 404, 213]}}, "conductivity_over_relaxation_time_1e18_per_ohm_m_s": {"300 K": [0.025, 0.24, 2.4, 21], "600 K": [0.021, 0.21, 2.0, 19], "900 K": [0.018, 0.18, 1.8, 17]}, "conductivity_over_relaxation_time_by_axis_1e18_per_ohm_m_s": {"best conducting": {"300 K": [0.028, 0.28, 2.7, 24], "600 K": [0.024, 0.24, 2.4, 23], "900 K": [0.021, 0.21, 2.1, 21]}, "second": {"300 K": [0.024, 0.24, 2.4, 21], "600 K": [0.02, 0.2, 2.0, 19], "900 K": [0.018, 0.18, 1.8, 17]}, "third": {"300 K": [0.021, 0.21, 2.1, 17], "600 K": [0.018, 0.18, 1.7, 16], "900 K": [0.015, 0.15, 1.5, 14]}}, "fermi_level_below_the_valence_band_top_eV": {"300 K": [-0.13, -0.07, -0.01, 0.08], "600 K": [-0.33, -0.21, -0.09, 0.06], "900 K": [-0.54, -0.36, -0.18, 0.01]}, "conductivity_mass_in_electron_masses": {"300 K": [1.1, 1.2, 1.2, 1.4], "600 K": [1.4, 1.4, 1.4, 1.5], "900 K": [1.5, 1.6, 1.6, 1.6]}, "seebeck_mass_in_electron_masses": {"300 K": [3.6, 3.6, 3.7, 4.1], "600 K": [3.8, 3.8, 3.8, 3.8], "900 K": [3.6, 3.6, 3.6, 3.5]}, "highest_power_factor_over_relaxation_time_1e10_W_per_m_K2_s": {"300 K": 25, "600 K": 58, "900 K": 76}, "doping_at_that_power_factor_per_cm3": {"300 K": 9e+20, "600 K": 1e+21, "900 K": 1e+21}, "seebeck_coefficient_at_that_power_factor_microvolt_per_K": {"300 K": 118, "600 K": 175, "900 K": 210}, "gap_of_these_bands_eV": 2.49}, "ground_state": {"method": "r²SCAN", "program": "dft", "energy_above_hull_meV_per_atom": 0, "magnetic_order": "none"}, "notes_on_the_results": {"notes": ["The bands are r²SCAN's, corrected by a fit to HSE06's own levels at 49 k-points. Near the edges the fit misses a point that is left out of it by about 8 meV, on average.", "The bands have a gap of 2.49 eV, against a gap of 1.89 eV in r²SCAN with spin–orbit coupling.", "Within 0.3 eV of their top, the valence bands have maxima at Γ (one valley), at a point near k = (0.22, 0.31, −0.25) (4 valleys), at a point near k = (0.28, 0, 0.27) (2 valleys, 0.08 eV lower) and at a point near k = (0, 0.5, 0.5) (2 valleys, 0.17 eV lower). Here k is in the reciprocal axes of the conventional cell. Valleys with a barrier of under 15 meV between them count as one.", "The highest power factor is sought among the dopings of 10¹⁷ to 10²¹ per cm³ that give the coefficient the carriers' own sign, and leave the Fermi level within 0.5 eV of the gap. At 600 and 900 K it is still rising at one of those limits."]}, "run_times": {"this_property": ["r²SCAN+SOC single point with band energies, 12 runs (28 atoms, 36 k-points): from 11 s (bands at 7 k-points) to 45 s (bands at 89 k-points) on 16 vCPUs (AMD EPYC), summing to 6.1 min.", "Gaussian-process model of a hybrid's correction to the bands, 4 runs: 3 to 4 s each on 4 vCPUs (Intel Xeon), summing to 13 s.", "HSE06+SOC single point with band energies, 4 runs (28 atoms, 16 k-points, light settings): from 93 s (bands at 9 k-points) to 1.7 min (bands at 12 k-points) on 16 vCPUs (AMD EPYC), summing to 6.5 min.", "BoltzTraP2, band interpolation and Boltzmann transport (28 atoms, 14 bands, 567 irreducible k-points): 22 s on 4 vCPUs (Intel Xeon).", "BoltzTraP2, band interpolation and search for valleys (28 atoms, 14 bands, 567 irreducible k-points): 15 s on 4 vCPUs (Intel Xeon).", "Together these used 3.4 vCPU-hours."]}}